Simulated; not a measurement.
{"material": "TiAl₃ on CdTe(110)", "family": "metallic compounds on III–V and II–VI semiconductors", "design": {"semiconductor": "CdTe", "face": "(110)", "contact": "TiAl3"}, "name": "TiAl₃ on CdTe(110)", "semiconductor": "CdTe", "semiconductor_face": "(110)", "contact": "TiAl3", "contact_structure": "D0₂₂", "contact_space_group": "I4/mmm", "spin": "none, so any magnetic order is left out", "terminating_element": null, "segregated_element": null, "method": "Periodic cells of alternating semiconductor and contact, each with two interfaces and its own orientation of the contact, which takes the strain. The learned potential PET-MAD chose each cell's endings and arrangement. Our DFT code then relaxed all but the semiconductor's middle in r²SCAN (PAW, 480 eV). A barrier joins r²SCAN's Fermi level to the bulk's HSE06 band edges through the electrostatic potential in that middle, with spin–orbit coupling in the valence edge. It and the interface energy are means of the cell's two interfaces. The interface energy is against the bulk semiconductor and the strained contact, whose strain energy is the learned potential's, at the chemical potentials given, which are in the middle of any range that is left free, and against the pure element for any added atoms. That with no reservoir has each cell at the potentials that favour it least, of those that the two crystals allow. A relaxation has settled once its forces are under 0.12 eV/Å and the next step promises under 0.03 eV, or once they are under 0.35 eV/Å and two steps have gained under 0.03 eV.", "check_against_measurements": {"summary": "This method failed its comparison with measurements on such contacts. Against 47 published barriers of cleanly laid contacts on III–V crystals, nearly all pure metals and two on an antimony-covered face, it was 0.30 eV off (root mean square), and 0.19 eV too low on average. The difference between two contacts on one crystal was 0.22 eV off, which is worse than the 0.17 eV of predicting none, though the difference between two semiconductors under one metal did beat that. These compounds, the ordered alloys and interface energies are unchecked. So these values are this method's, and aren't known to be a real contact's.", "properties": {}}, "notes": ["with one cell, the barrier is that of the arrangement found, and another search could give a different one", "every interface is clean and at 0 K; the search lets the outer 3 to 4 Å of each crystal mix, which for a reactive metal can take up most or all of the contact, as that may be only 11 Å thick", "the search is short and can miss the lowest arrangement, and the barriers have no image lowering or band bending", "the k-mesh is shifted to leave out the zone's centre, so states at a band's very edge aren't sampled; a negative barrier means that the Fermi level lies in the band, and its size is rough", "VASP supplied the band edges' small steps from the k-mesh to the true extrema, and the spin–orbit shift", "the comparison with measurements above has no II–VI crystal; in a separate one, electron barriers on ZnS, ZnTe and CdTe were nearly 0.4 eV too low"], "caution": "Some of these results are doubtful; see the notes after them.", "electron_barrier_eV": -0.29, "hole_barrier_eV": 1.54, "hse06_band_gap_eV": 1.24, "interface_energy_J_per_m2": 0.72, "interface_energy_with_no_reservoir_J_per_m2": 1.38, "values_are": "means over the cells", "cells_without_a_result": 0, "barrier_standard_error_eV": 0.23, "barrier_standard_error_is": "from the difference between a cell's two interfaces", "chemical_potentials_against_the_elements_eV": {"Cd": -0.57, "Te": -0.57, "Ti": -0.87, "Al": -0.29}, "cells": [{"contact_face": "(001)", "contact_strains_percent": [5.1, -0.9], "area_angstrom2": 91.3, "formula": "Al66Cd33Te40Ti18", "electron_barrier_eV": -0.29, "hole_barrier_eV": 1.54, "interface_energy_J_per_m2": 0.72, "rough_electron_barriers_at_the_semiconductors_upper_and_lower_faces_from_the_field_in_its_middle_eV": [-0.06, -0.53], "k_mesh": [4, 2, 1], "largest_force_eV_per_angstrom": 0.092, "relaxation_settled": true, "thickest_mixed_layer_angstrom": 0.0, "contact_atoms": 84, "contact_atoms_over_3.6_angstrom_from_the_semiconductors": 60, "structure_from_the_learned_potential": {"lattice_angstrom": [[4.639, 6.561, 0.0], [-9.278, 6.561, 0.0], [-3.865, 2.303, 44.305]], "species": ["Al", "Al", "Al", "Al", "Al", "Al", "Ti", "Ti", "Ti", "Ti", "Ti", "Ti", "Al", "Al", "Al", "Al", "Al", "Al", "Al", "Al", "Al", "Al", "Al", "Al", "Te", "Te", "Te", "Te", "Te", "Cd", "Te", "Te", "Te", "Cd", "Cd", "Cd", "Te", "Te", "Te", "Cd", "Cd", "Cd", "Te", "Te", "Te", "Cd", "Cd", "Cd", "Te", "Te", "Te", "Cd", "Cd", "Cd", "Te", "Te", "Te", "Cd", "Cd", "Cd", "Te", "Te", "Te", "Cd", "Cd", "Cd", "Te", "Te", "Te", "Cd", "Cd", "Cd", "Te", "Te", "Te", "Cd", "Cd", "Cd", "Te", "Cd", "Cd", "Te", "Cd", "Te", "Cd", "Cd", "Te", "Te", "Te", "Cd", "Cd", "Cd", "Te", "Te", "Te", "Te", "Te", "Al", "Al", "Al", "Al", "Al", "Al", "Al", "Al", "Al", "Al", "Al", "Al", "Ti", "Ti", "Ti", "Ti", "Ti", "Ti", "Al", "Al", "Al", "Al", "Al", "Al", "Al", "Al", "Al", "Al", "Al", "Al", "Al", "Al", "Al", "Al", "Al", "Al", "Ti", "Ti", "Ti", "Ti", "Ti", "Ti", "Al", "Al", "Al", "Al", "Al", "Al", "Al", "Al", "Al", "Al", "Al", "Al", "Al", "Al", "Al", "Al", "Al", "Al"], "cartesian_positions_angstrom": [[-7.492, 8.85, -16.85], [-2.078, 9.947, -16.795], [1.01, 7.751, -16.785], [-4.42, 6.678, -16.753], [-1.279, 4.456, -16.75], [-5.174, 12.131, -16.757], [-7.121, 6.123, -16.591], [-4.79, 9.409, -16.582], [-1.71, 7.189, -16.577], [1.421, 5.014, -16.578], [-3.99, 3.941, -16.576], [-0.913, 1.726, -16.573], [-0.539, 8.851, -14.72], [-3.629, 11.049, -14.696], [-6.011, 7.802, -14.689], [2.559, 6.656, -14.684], [-2.85, 5.566, -14.677], [-5.572, 5.03, -14.667], [-3.246, 8.32, -14.654], [0.315, 3.334, -14.67], [-0.146, 6.1, -14.649], [-2.458, 2.825, -14.639], [-8.624, 7.244, -14.606], [-6.351, 10.451, -14.598], [-2.068, 9.969, -12.729], [0.968, 7.743, -12.723], [-4.475, 6.718, -12.681], [-5.166, 12.146, -12.655], [-1.211, 4.387, -12.656], [-7.427, 8.844, -12.348], [-7.008, 8.297, -9.528], [-2.308, 1.887, -9.387], [-2.278, 8.325, -9.427], [-4.588, 6.936, -8.859], [-0.101, 0.384, -8.759], [0.055, 7.021, -8.685], [-4.678, 4.916, -6.962], [-4.619, 11.426, -6.95], [0.008, 4.885, -6.931], [-2.303, 9.744, -7.007], [-6.958, 9.824, -6.988], [-2.34, 3.273, -6.944], [-2.32, 8.201, -4.639], [-6.959, 8.201, -4.639], [-2.32, 1.64, -4.639], [-4.639, 6.561, -4.639], [-9.278, 6.561, -4.639], [0.0, 6.561, -4.639], [-4.639, 4.92, -2.32], [-4.639, 11.481, -2.32], [0.0, 4.92, -2.32], [-2.32, 9.841, -2.32], [-6.959, 9.841, -2.32], [-2.32, 3.28, -2.32], [-2.32, 8.201, 0.0], [-6.959, 8.201, 0.0], [-2.32, 1.64, 0.0], [-4.639, 6.561, 0.0], [-9.278, 6.561, 0.0], [0.0, 6.561, 0.0], [-4.639, 4.92, 2.32], [-4.639, 11.481, 2.32], [0.0, 4.92, 2.32], [-2.32, 9.841, 2.32], [-6.959, 9.841, 2.32], [-2.32, 3.28, 2.32], [-2.32, 8.201, 4.639], [-6.959, 8.201, 4.639], [-2.32, 1.64, 4.639], [-4.639, 6.561, 4.639], [-9.278, 6.561, 4.639], [0.0, 6.561, 4.639], [-4.66, 4.967, 7.014], [-4.649, 11.459, 6.933], [0.006, 4.925, 6.969], [-2.304, 9.855, 6.91], [-6.977, 9.828, 6.966], [-2.341, 3.316, 6.913], [-2.309, 8.092, 9.159], [0.012, 0.007, 9.2], [-4.716, 6.566, 9.398], [-2.29, 1.684, 9.263], [0.094, 6.508, 9.321], [-6.996, 8.278, 9.394], [-2.223, 10.208, 10.907], [-2.314, 3.849, 11.027], [-4.736, 11.357, 11.476], [-4.694, 5.07, 11.799], [-0.043, 5.238, 11.815], [1.824, 3.145, 11.864], [-8.484, 7.015, 12.923], [-8.046, 9.059, 14.762], [-5.296, 6.862, 15.147], [-2.011, 4.521, 15.147], [-2.857, 10.064, 15.166], [0.235, 7.871, 15.161], [-5.925, 12.307, 15.163], [-7.132, 10.557, 17.072], [-9.385, 7.372, 17.103], [-6.342, 5.149, 17.127], [-4.032, 8.426, 17.124], [-6.783, 7.917, 17.18], [-0.906, 6.212, 17.11], [-3.225, 2.943, 17.114], [-3.634, 5.686, 17.146], [-0.455, 3.437, 17.119], [-1.306, 8.962, 17.158], [-4.41, 11.163, 17.169], [1.791, 6.783, 17.17], [-4.776, 4.057, 19.044], [-2.472, 7.306, 19.039], [-5.56, 9.536, 19.065], [-7.89, 6.219, 19.072], [0.643, 5.132, 19.05], [-1.69, 1.849, 19.066], [-5.193, 6.795, 19.229], [-2.059, 4.574, 19.21], [-5.946, 12.254, 19.237], [-2.848, 10.051, 19.257], [0.235, 7.872, 19.26], [-8.265, 8.966, 19.321], [-7.098, 10.612, 21.272], [-4.014, 8.416, 21.257], [-0.919, 6.226, 21.252], [-9.427, 7.316, 21.276], [-6.329, 5.14, 21.258], [-3.235, 2.954, 21.255], [1.789, 6.779, 21.287], [-4.396, 11.152, 21.29], [-1.306, 8.965, 21.286], [-0.541, 3.504, 21.294], [-6.708, 7.866, 21.3], [-3.622, 5.684, 21.275], [-2.08, 4.593, 23.392], [-8.261, 8.964, 23.391], [-5.168, 6.778, 23.392], [0.239, 7.874, 23.387], [-5.941, 12.244, 23.397], [-2.849, 10.057, 23.394], [0.627, 5.141, 23.391], [-5.556, 9.51, 23.4], [-2.467, 7.326, 23.384], [-1.696, 1.857, 23.392], [-7.874, 6.229, 23.402], [-4.787, 4.046, 23.384], [-0.524, 3.494, 25.484], [-6.712, 7.87, 25.506], [-3.629, 5.691, 25.486], [1.786, 6.784, 25.496], [-4.393, 11.151, 25.498], [-1.301, 8.964, 25.496], [-0.913, 6.241, 25.51], [-7.108, 10.604, 25.524], [-4.008, 8.412, 25.526], [-3.245, 2.947, 25.509], [-9.419, 7.332, 25.524], [-6.322, 5.138, 25.527]]}, "structure_relaxed_in_r2scan": {"lattice_angstrom": [[4.639, 6.561, 0.0], [-9.278, 6.561, 0.0], [-3.864, 2.303, 44.216]], "species": ["Al", "Al", "Al", "Al", "Al", "Al", "Ti", "Ti", "Ti", "Ti", "Ti", "Ti", "Al", "Al", "Al", "Al", "Al", "Al", "Al", "Al", "Al", "Al", "Al", "Al", "Te", "Te", "Te", "Te", "Te", "Cd", "Te", "Te", "Te", "Cd", "Cd", "Cd", "Te", "Te", "Te", "Cd", "Cd", "Cd", "Te", "Te", "Te", "Cd", "Cd", "Cd", "Te", "Te", "Te", "Cd", "Cd", "Cd", "Te", "Te", "Te", "Cd", "Cd", "Cd", "Te", "Te", "Te", "Cd", "Cd", "Cd", "Te", "Te", "Te", "Cd", "Cd", "Cd", "Te", "Te", "Te", "Cd", "Cd", "Cd", "Te", "Cd", "Cd", "Te", "Cd", "Te", "Cd", "Cd", "Te", "Te", "Te", "Cd", "Cd", "Cd", "Te", "Te", "Te", "Te", "Te", "Al", "Al", "Al", "Al", "Al", "Al", "Al", "Al", "Al", "Al", "Al", "Al", "Ti", "Ti", "Ti", "Ti", "Ti", "Ti", "Al", "Al", "Al", "Al", "Al", "Al", "Al", "Al", "Al", "Al", "Al", "Al", "Al", "Al", "Al", "Al", "Al", "Al", "Ti", "Ti", "Ti", "Ti", "Ti", "Ti", "Al", "Al", "Al", "Al", "Al", "Al", "Al", "Al", "Al", "Al", "Al", "Al", "Al", "Al", "Al", "Al", "Al", "Al"], "cartesian_positions_angstrom": [[-7.493, 8.852, -16.829], [-2.08, 9.948, -16.773], [1.012, 7.752, -16.765], [-4.408, 6.67, -16.76], [-1.293, 4.466, -16.754], [-5.173, 12.133, -16.749], [-7.112, 6.13, -16.58], [-4.795, 9.401, -16.568], [-1.708, 7.196, -16.573], [1.41, 5.014, -16.568], [-3.999, 3.942, -16.571], [-0.912, 1.736, -16.564], [-0.539, 8.852, -14.733], [-3.62, 11.045, -14.7], [-5.965, 7.768, -14.703], [2.552, 6.663, -14.686], [-2.852, 5.569, -14.703], [-5.555, 5.018, -14.677], [-3.226, 8.31, -14.66], [0.268, 3.365, -14.683], [-0.159, 6.116, -14.667], [-2.477, 2.834, -14.653], [-8.646, 7.216, -14.645], [-6.331, 10.486, -14.642], [-2.064, 9.987, -12.726], [0.954, 7.734, -12.72], [-4.477, 6.72, -12.651], [-5.167, 12.152, -12.643], [-1.22, 4.395, -12.648], [-7.444, 8.854, -12.457], [-7.008, 8.293, -9.538], [-2.303, 1.86, -9.375], [-2.281, 8.307, -9.408], [-4.611, 6.913, -8.921], [-0.074, 0.36, -8.806], [0.053, 7.006, -8.703], [-4.669, 4.919, -6.956], [-4.626, 11.427, -6.941], [0.016, 4.88, -6.917], [-2.303, 9.752, -7.022], [-6.958, 9.788, -7.041], [-2.336, 3.27, -6.967], [-2.32, 8.201, -4.639], [-6.959, 8.201, -4.639], [-2.32, 1.64, -4.639], [-4.639, 6.561, -4.639], [-9.278, 6.561, -4.639], [0.0, 6.561, -4.639], [-4.639, 4.92, -2.32], [-4.639, 11.481, -2.32], [0.0, 4.92, -2.32], [-2.32, 9.841, -2.32], [-6.959, 9.841, -2.32], [-2.32, 3.28, -2.32], [-2.32, 8.201, 0.0], [-6.959, 8.201, 0.0], [-2.32, 1.64, 0.0], [-4.639, 6.561, 0.0], [-9.278, 6.561, 0.0], [0.0, 6.561, 0.0], [-4.639, 4.92, 2.32], [-4.639, 11.481, 2.32], [0.0, 4.92, 2.32], [-2.32, 9.841, 2.32], [-6.959, 9.841, 2.32], [-2.32, 3.28, 2.32], [-2.32, 8.201, 4.639], [-6.959, 8.201, 4.639], [-2.32, 1.64, 4.639], [-4.639, 6.561, 4.639], [-9.278, 6.561, 4.639], [0.0, 6.561, 4.639], [-4.661, 4.97, 6.993], [-4.656, 11.464, 6.924], [0.008, 4.92, 6.946], [-2.313, 9.856, 6.938], [-6.977, 9.798, 7.027], [-2.343, 3.313, 6.942], [-2.321, 8.1, 9.162], [0.04, -0.013, 9.242], [-4.745, 6.578, 9.397], [-2.292, 1.655, 9.244], [0.075, 6.497, 9.324], [-7.008, 8.296, 9.455], [-2.257, 10.214, 10.945], [-2.304, 3.824, 11.015], [-4.744, 11.36, 11.484], [-4.68, 5.046, 11.762], [-0.054, 5.213, 11.781], [1.872, 3.136, 12.071], [-8.466, 6.955, 13.113], [-7.987, 9.068, 14.872], [-5.288, 6.88, 15.161], [-2.01, 4.518, 15.159], [-2.85, 10.073, 15.177], [0.23, 7.879, 15.182], [-5.96, 12.28, 15.19], [-7.12, 10.582, 17.109], [-9.393, 7.358, 17.107], [-6.33, 5.144, 17.152], [-4.016, 8.428, 17.155], [-6.744, 7.895, 17.218], [-0.916, 6.228, 17.136], [-3.24, 2.955, 17.147], [-3.627, 5.686, 17.192], [-0.489, 3.469, 17.16], [-1.305, 8.968, 17.193], [-4.401, 11.162, 17.187], [1.787, 6.792, 17.19], [-4.78, 4.055, 19.065], [-2.47, 7.316, 19.059], [-5.563, 9.53, 19.079], [-7.89, 6.232, 19.082], [0.636, 5.131, 19.067], [-1.682, 1.855, 19.077], [-5.184, 6.791, 19.253], [-2.065, 4.582, 19.234], [-5.943, 12.253, 19.236], [-2.852, 10.062, 19.258], [0.242, 7.872, 19.26], [-8.263, 8.967, 19.318], [-7.099, 10.614, 21.248], [-4.013, 8.417, 21.24], [-0.92, 6.227, 21.235], [-9.43, 7.317, 21.251], [-6.329, 5.143, 21.238], [-3.233, 2.956, 21.235], [1.791, 6.776, 21.264], [-4.402, 11.155, 21.268], [-1.306, 8.967, 21.266], [-0.54, 3.503, 21.275], [-6.713, 7.869, 21.284], [-3.621, 5.685, 21.26], [-2.079, 4.594, 23.362], [-8.264, 8.966, 23.358], [-5.169, 6.779, 23.36], [0.24, 7.873, 23.355], [-5.944, 12.246, 23.365], [-2.85, 10.057, 23.363], [0.629, 5.144, 23.357], [-5.555, 9.515, 23.363], [-2.461, 7.328, 23.352], [-1.697, 1.856, 23.357], [-7.877, 6.229, 23.364], [-4.785, 4.042, 23.352], [-0.527, 3.496, 25.435], [-6.715, 7.872, 25.452], [-3.63, 5.69, 25.436], [1.781, 6.785, 25.451], [-4.397, 11.152, 25.449], [-1.3, 8.962, 25.45], [-0.914, 6.241, 25.469], [-7.108, 10.604, 25.477], [-4.012, 8.413, 25.48], [-3.245, 2.947, 25.468], [-9.42, 7.332, 25.476], [-6.324, 5.141, 25.481]]}}], "notes_on_the_results": {"notes": ["in cell 1 the two interfaces together are rich in the semiconductor's anions, as the search could choose among a face's endings and add atoms; a real contact with fewer to draw on could have another barrier", "at electron barriers under 0.12 eV the Fermi level is inside r²SCAN's own conduction band, whose electrons may hold the barrier up", "the search could add or remove atoms at the chemical potentials given, as if from a reservoir, and the interface energy includes what that gained; had the two crystals been their only source, with pure elements left over, the same cells would give 1.38 J/m², or less if those elements reacted in turn", "the calculated gap is 0.2 to 0.4 eV narrower than the measured one"]}, "run_times": ["structure search with the learned potential PET-MAD, 3 runs (151 to 157 atoms): 763 to 987 s each on 16 vCPUs (AMD EPYC).", "r²SCAN relaxation in our DFT code (157 atoms): 384 s on 16 vCPUs (Intel Xeon).", "r²SCAN single point in our DFT code (157 atoms): 921 s on 16 vCPUs (AMD EPYC)."]}